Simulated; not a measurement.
{"formula": "La2YO3", "space_group": "P-3m1", "property": "electric field gradients and quadrupole couplings", "method": {"name": "r²SCAN", "program": "dft", "known_error": "In our tests on 74 crystals, 83 quadrupole couplings of various elements lay typically 10% from the measured ones, and within 25% four times in five, though small ones can be far off."}, "notes": ["The gradients are for atoms at rest. Vzz is the tensor's principal value of largest size. A coupling is the size of eQVzz/h, for the isotope's tabulated quadrupole moment Q (Stone, IAEA, INDC(NDS)-0833, 2021). A site's number counts its element's sites in the structure's order."], "caution": "Some of these results are doubtful; see the notes after them.", "structure": {"cell": {"a": 3.512, "c": 8.968}, "sites": [["La", "2d", "1/3", "2/3", 0.3295], ["Y", "1a", 0, 0, 0], ["O", "1b", 0, 0, 0.5], ["O", "2d", "1/3", "2/3", 0.8687]], "relaxed_in": "r²SCAN", "starting_structure": "a calculated one from the Open Quantum Materials Database"}, "values": {"sites": {"La": {"Vzz_1e21_V_per_m2": -7.68, "asymmetry": 0.0, "Vzz_axis": "along c", "isotope": "139La", "quadrupole_coupling_size_MHz": 38.3, "highest_NQR_line_MHz": 8.2}, "Y": {"Vzz_1e21_V_per_m2": 5.33, "asymmetry": 0.0}, "O1": {"Vzz_1e21_V_per_m2": 0.23, "asymmetry": 0.0, "isotope": "17O", "quadrupole_coupling_size_MHz": 0.143, "highest_NQR_line_MHz": 0.043}, "O2": {"Vzz_1e21_V_per_m2": -0.38, "asymmetry": 0.0, "isotope": "17O", "quadrupole_coupling_size_MHz": 0.236, "highest_NQR_line_MHz": 0.071}}}, "ground_state": {"method": "r²SCAN", "program": "dft", "energy_above_hull_meV_per_atom": 65, "magnetic_order": "none"}, "notes_on_the_results": {"notes": ["At Y, O1 and O2, a coarser mesh of k-points may change the gradient by up to a quarter, or by 0.04 × 10²¹ V/m² where it is small."]}, "run_times": {"this_property": ["r²SCAN single point with electric field gradients (6 atoms, 4,761 k-points): 11 s on 16 vCPUs (AMD EPYC).", "r²SCAN single point with electric field gradients (6 atoms, 1,944 k-points): 16 s on 4 vCPUs (AMD EPYC).", "Together these used 4.0 vCPU-minutes."]}}